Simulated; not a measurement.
{"formula": "Ag4ZnGa", "space_group": "Pmm2", "property": "plasma frequency and Fermi velocity", "method": {"name": "r²SCAN", "program": "The DFT code and BoltzTraP2 26.3.1", "known_error": "In our tests on 28 metals, its plasma frequencies missed the measured ones by 13% in the median and were mostly too high, most of all in the magnets Fe and FeSn, at 1.7 and 2.6 times the measured."}, "notes": ["BoltzTraP2 interpolated the bands from 864 irreducible k-points. The sums over the Fermi surface are at 300 K, without spin–orbit coupling. The plasma frequency is Drude's, unscreened. All electrons are taken to have one mean free path λ, which isn't calculated. Correlations that make electrons heavier are left out."], "caution": "The crystal's structure or ground state is in some doubt; see the notes after the results.", "structure": {"cell": {"a": 2.842, "b": 4.492, "c": 7.812}, "sites": [["Ag", "1a", 0, 0, 0], ["Ag", "1b", 0, 0.5, 0.498], ["Ag", "1c", 0.5, 0, 0.6614], ["Ag", "1d", 0.5, 0.5, 0.1699], ["Zn", "1a", 0, 0, 0.3315], ["Ga", "1b", 0, 0.5, 0.8323]], "relaxed_in": "r²SCAN", "starting_structure": "a calculated one from the Alexandria database"}, "values": {"plasma_frequency_eV": 7.28, "rms_fermi_velocity_1e5_m_per_s": 12.7, "resistivity_times_mean_free_path_1e-16_ohm_m2": 12.2, "lowest_plasma_frequency_eV": 6.48, "highest_plasma_frequency_eV": 7.89, "resistivity_times_mean_free_path_along_best_axis_1e-16_ohm_m2": 10.8, "resistivity_times_mean_free_path_along_worst_axis_1e-16_ohm_m2": 14.0}, "ground_state": {"method": "r²SCAN", "program": "dft", "energy_above_hull_meV_per_atom": 34, "magnetic_order": "none"}, "notes_on_the_results": {"notes": ["The plasma frequency is 7.89 eV along b, 7.41 along c and 6.48 along a, with a root mean square of 7.28. On their own k-mesh, these sums have 0.21 states per eV and atom at the Fermi level.", "The resistivity times λ is 10.8 × 10⁻¹⁶ Ω m² along b, 12.3 along c and 14.0 along a, with a harmonic mean of 12.2.", "The remaining notes are on the crystal's structure and ground state.", "The crystal lies 34 meV per atom above another structure of this formula, one from Alexandria in space group Pnma."]}, "run_times": {"this_property": ["r²SCAN single point with band energies (6 atoms, 440 k-points, bands at 135 k-points): 19 s on 4 vCPUs (AMD EPYC).", "r²SCAN single point with band energies, 4 runs (6 atoms, 440 k-points): from 9 s (bands at 320 k-points) to 23 s (bands at 351 k-points) on 16 vCPUs, summing to 60 s.", "BoltzTraP2, band interpolation and Boltzmann transport, 3 runs (6 atoms, 4 bands): from 10 s (135 irreducible k-points) to 12 s (864 irreducible k-points) on 4 vCPUs (AMD EPYC), summing to 34 s.", "Together these used 20 vCPU-minutes."]}}